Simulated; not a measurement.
{"formula": "SrMgAl2Ge2", "space_group": "P-3m1", "property": "optical response and colour of a metal", "method": {"name": "r²SCAN", "program": "dft", "known_error": "In our tests on 21 metals, its reflectance near 633 nm missed the measured one by 4 percentage points in the median, but by 19 to 28 in copper, TiN and AuAl₂, and in an earlier test by 38 in VN."}, "notes": ["The spectrum is that of independent particles, without local fields or spin–orbit coupling. The free electrons' damping isn't calculated, but taken as 0.1 eV. The transitions between bands are smeared by 0.1 eV, and their lifetimes, which would smooth peaks and dips, are left out.", "A reflectance is a flat surface's at normal incidence, and the colour is that of its mirror reflection in daylight. They and ε are means over polarisations. The film is free-standing and has that mean ε, and the sunlight is AM1.5G. The sphere is far smaller than the wavelength, and a value for a range is a mean over photon energy.", "The lowest plasmon is taken as the first energy at which ε₁ rises through zero with an ε₂ under 2, or under 5 if that zero is sharp. The strongest peak of energy loss can lie far higher. Over 8 eV ε₁ often grazes zero, so the plasmon can be many eV wide, and another zero could have counted. Its energy hasn't been tested against measurement."], "structure": {"cell": {"a": 4.6, "c": 7.072}, "sites": [["Sr", "1a", 0, 0, 0], ["Mg", "1b", 0, 0, 0.5], ["Al", "2d", "1/3", "2/3", 0.3445], ["Ge", "2d", "1/3", "2/3", 0.7175]], "relaxed_in": "r²SCAN", "starting_structure": "a calculated one from the Alexandria database"}, "values": {"unscreened_plasma_energy_of_free_electrons_eV": 5.76, "least_unscreened_plasma_energy_over_polarisations_eV": 2.51, "polarisation_of_plasmon_and_onset": "across c", "lowest_plasmon_eV": 13.49, "interband_onset_eV": null, "reflectance_percent": {"450 nm": 61, "550 nm": 60, "633 nm": 57, "650 nm": 56}, "permittivity_at_633_nm": {"ε1": 0.93, "ε2": 23}, "interband_ε2": {"0.5 eV": 43, "0.75 eV": 24, "1 eV": 19, "1.25 eV": 13, "1.5 eV": 20, "2 eV": 23, "3 eV": 15, "5 eV": 7.4}, "colour_CIELAB": {"L*": 81, "a*": -1, "b*": -2, "C*": 2}, "sunlight_absorbed_by_an_opaque_piece_percent": 37, "daylight_through_a_10_nm_film_percent": 18, "width_of_hyperbolic_range_eV": 0.08, "absorption_of_a_small_sphere_in_water_um2_per_um3": {"400 to 700 nm": 11, "700 to 1350 nm": 5.1}, "mean_interband_ε2_from_800_to_2500_nm": 21}, "ground_state": {"method": "r²SCAN", "program": "dft", "energy_above_hull_meV_per_atom": 142, "magnetic_order": "none"}, "notes_on_the_results": {"notes": ["The free electrons' plasma energy is 5.76 eV (6.8 across c and 2.5 along c). The plasmon is given for light polarised across c, where the crystal conducts best. With the transitions between bands, the lowest plasmon lies at 13.49 eV, where that polarisation's ε₁ rises through zero and ε₂, with the free electrons' part, is 0.15.", "Up to 8 eV, the mean ε₂ of the transitions between bands has a local peak of 24 at 2.2 eV. For light polarised across c, the ε₂ of the transitions between bands is already over 1 at 0.3 eV, the lowest energy that is looked at, so no onset is given. A clear window, in which it stays under 1 just above the plasmon, is looked for only where the plasmon lies under 5 eV.", "At 633 nm, by axis, ε is −5.2 + 26i across c and 13 + 19i along c. Depending on the polarisation, it reflects 61% across c and 47% along c, a contrast of 14 points.", "The absorption of a small sphere of it in water has no strong, clear peak between 0.5 and 5 eV, but rises to 58 μm² per μm³ by 5 eV. The sphere's plasmon needs ε₁ near −3.5 and a small ε₂.", "From 0.60 eV to 0.68 eV the crystal is hyperbolic: ε₁ is negative for one polarisation and positive for another, and in both larger in size than ε₂. The loss matters least at 0.64 eV, where ε is −127 + 46i across c and 22 + 21i along c. Its lower end is set by the positive ε₁, and just beyond it ε is 18 + 19i along c. Its upper end is set by the positive ε₁, and just beyond it ε is 24 + 25i along c."]}, "run_times": {"this_property": ["r²SCAN single point with independent-particle optics (6 atoms, 450 k-points, 73 bands, k·p interpolation between the k-points): 46 s on 4 vCPUs (Intel Xeon)."]}}